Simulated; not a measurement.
{"formula": "ScTi5Ir6", "space_group": "Immm", "property": "Bader charges", "method": {"name": "r²SCAN, with Bader's analysis of the density", "program": "our DFT code", "known_error": "In our tests on over 100 crystals, our DFT code's and VASP's mean charges of an element differed by 0.01 e in the median, and by about 0.3 e at most, in perchlorates, where our DFT code's match a calculation with all the electrons."}, "notes": ["Sites are numbered by element in the order of the structure's list, and are given only where an element's atoms differ by 0.05 e or more.", "A Bader charge is not an oxidation state: in a salt it's usually smaller, and in an alloy it also counts how the atoms share the space.", "Our own script averages the atoms' charges, and gives any maximum of the density on a bond between two like atoms of a non-metal or metalloid to those atoms.", "Electrons between the atoms, as in an electride, count as an atom's unless the density has a maximum there.", "The values leave out spin–orbit coupling."], "values": {"mean_charges_e": {"Sc": 1.57, "Ti": 1.55, "Ir": -1.55}, "charges_of_unlike_sites_e": {"Ti1": 1.59, "Ti2": 1.58, "Ti3": 1.51}, "mean_basin_volumes_Å3": {"Sc": 9.5, "Ti": 8.9, "Ir": 21.3}}, "structure": {"cell": {"a": 4.228, "b": 6.918, "c": 12.44}, "sites": [["Sc", "2a", 0, 0, 0], ["Ti", "2d", 0.5, 0, 0.5], ["Ti", "4i", 0, 0, 0.321], ["Ti", "4j", 0.5, 0, 0.1554], ["Ir", "4h", 0, 0.2215, 0.5], ["Ir", "8l", 0, 0.2687, 0.1691]], "relaxed_in": "r²SCAN", "starting_structure": "a calculated one from the Alexandria database"}, "ground_state": {"method": "r²SCAN", "program": "our DFT code", "energy_above_hull_meV_per_atom": 29, "magnetic_order": "none"}, "run_times": {"this_property": ["Our DFT code, r²SCAN single point with Bader charges (12 atoms, 480 k-points): 44 s on 4 vCPUs (AMD EPYC)."]}}